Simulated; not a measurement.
{"formula": "Sm", "space_group": "R-3m", "property": "sound speeds, the Debye temperature, and rough estimates of the thermal conductivity", "method": {"name": "Christoffel's equation for sound, starting from the crystal as relaxed in AM05", "program": "VASP 6.6.1", "run_in": "AM05", "by_quantity": ["Debye temperature, longitudinal speed of sound, transverse speed of sound: AM05, from the elastic constants"], "in_general": "The elastic constants, from strained cells in the ground state's own method, give the speeds and the Debye temperature. Cahill's model gives the conductivity of a glass, and Slack's formula a rough one for the crystal, with no scattering calculated and the anharmonicity guessed from Poisson's ratio. In our test on 51 measured crystals, with r²SCAN's elastic constants, Slack's was typically off by a factor of 2.6, either way. The ground state's own program gives the stresses. Our own scripts fit the elastic constants to them, and apply the published formulas.", "caveats": ["Our PAW files hold the 4f electrons of Sm in the core, as those of a trivalent ion, so its 4f moments and levels are left out unless a method treats that shell by name."]}, "structure": {"cell": {"a": 3.595, "c": 25.94}, "sites": [["Sm", "3a", 0, 0, 0], ["Sm", "6c", 0, 0, 0.2226]], "relaxed_in": "AM05", "starting_structure": "a measured one from the Crystallography Open Database"}, "values": {"longitudinal_sound_speed_of_a_polycrystal_in_km/s": 3.01, "shear_sound_speed_of_a_polycrystal_in_km/s": 1.77, "Debye_mean_of_the_sound_speeds_in_km/s": 1.95, "highest_sound_speed_in_any_direction_in_km/s": 3.21, "lowest_sound_speed_in_any_direction_in_km/s": 1.58, "acoustic_impedance_of_a_polycrystal_in_MRayl": 23.3, "Debye_temperature_from_the_elastic_constants_in_K": 183, "least_lattice_thermal_conductivity_at_300_K_by_Cahill's_model_in_W/(m_K)": 0.35, "lattice_thermal_conductivity_at_300_K_by_Slack's_formula_in_W/(m_K)": null}, "notes_on_the_results": {"notes": ["Sound, from the elastic constants by VASP's AM05: in a polycrystal 3.01 km/s lengthwise and 1.77 in shear, from a bulk modulus of 38.0 GPa, a shear modulus of 24.2 GPa and a density of 7.74 g/cm³. Its acoustic impedance is 23.3 MRayl.", "The three waves' speeds in km/s are 3.07, 1.87 and 1.58 along a; 3.21, 1.65 and 1.65 along c. Over all directions they range from 1.58 to 3.21.", "Debye temperature: 183 K, from a mean speed of 1.95 km/s, which is over the single crystal's directions and weights the slowest waves most.", "Cahill's model gives 0.35 W/(m K) at 300 K for the conductivity that its lattice would have as a glass, which is roughly the least that it could have.", "In AM05 it is a metal, whose electrons carry and scatter heat, so Slack's estimate is left out."]}, "run_times": {"this_calculation": ["The learned potential PET-OMat, finite-difference Hessian to precondition DFT's relaxation, 4 runs (3 atoms): 10 s each on 4 vCPUs (Intel Xeon), summing to 40 s.", "VASP, AM05 relaxation in a fixed cell for the elastic constants, 4 runs (3 atoms, 21×21×21 k-mesh): from 15 min (2 steps) to 30 min (3 steps) on 16 vCPUs, summing to 88 min.", "Together these used 24 vCPU-hours."]}}